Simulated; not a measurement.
{"formula": "Cs2MnSn3O8", "space_group": "R3m", "property": "altermagnetism and spin splitting", "method": {"name": "r²SCAN+U (U = 1.7 eV on Mn)", "program": "dft", "known_error": "Its classing of a given order agreed with a second analysis for all 137 antiferromagnets in our tests, so it is as sure as the calculated order and structure."}, "notes": ["These values belong to the calculated collinear order, which may well not be the real one, and another order would have others.", "The values leave out spin–orbit coupling.", "The remaining notes are on the crystal's structure and ground state.", "In our tests on oxides of divalent Mn or Ni, the gap in r²SCAN with a U was mostly too narrow, by up to 1.8 eV.", "r²SCAN+U can choose the wrong magnetic order, or give one to a crystal that really has none."], "structure": {"cell": {"a": 6.395, "c": 21.647}, "sites": [["Cs", "3a", 0, 0, 0], ["Cs", "3a", 0, 0, 0.353], ["Mn", "3a", 0, 0, 0.5148], ["Sn", "9b", 0.1662, 0.8338, 0.8348], ["O", "3a", 0, 0, 0.2184], ["O", "3a", 0, 0, 0.7841], ["O", "9b", 0.1597, 0.8403, 0.1217], ["O", "9b", 0.1783, 0.8217, 0.5512]], "relaxed_in": "r²SCAN+U (U = 1.7 eV on Mn)", "starting_structure": "a guess, made by putting other elements into another crystal's structure, and relaxing or resizing it with learned potentials"}, "values": {"is_altermagnet": false, "largest_spin_moment_within_a_sphere_μB": 4.2}, "ground_state": {"method": "r²SCAN+U", "program": "dft", "energy_above_hull_meV_per_atom": 0, "magnetic_order": "antiferromagnetic"}, "notes_on_the_results": {"notes": ["In the calculated order, spins are opposed in 2/3 of the Mn–Mn pairs at 6.39 Å and in 1/3 at 8.11 Å. The real crystal's pattern can be another.", "It isn't an altermagnet, since a translation takes one spin's atoms to the other's, which makes the two spins' bands the same at every k-point. None of the orders that were searched is one."]}}